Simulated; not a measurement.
{"formula": "Sc2Fe5GeB2", "space_group": "P4/mbm", "property": "plasma frequency and Fermi velocity", "method": {"name": "r²SCAN", "program": "The DFT code and BoltzTraP2 26.3.1", "known_error": "In our tests on 28 metals, its plasma frequencies missed the measured ones by 13% in the median and were mostly too high, most of all in the magnets Fe and FeSn, at 1.7 and 2.6 times the measured."}, "notes": ["BoltzTraP2 interpolated the bands from 588 irreducible k-points. The sums over the Fermi surface are at 300 K, without spin–orbit coupling. The plasma frequency is Drude's, unscreened. All electrons are taken to have one mean free path λ, which isn't calculated. Correlations that make electrons heavier are left out.", "These are the figures of the magnetic order that is given, and can change much with that order.", "The remaining notes are on the crystal's structure and ground state.", "r²SCAN puts the magnetic metals Cr, Fe and Co too low in energy beside many of their compounds, so one that has been made can seem unstable, most of all where that element is among its competing phases.", "r²SCAN can give a metal moments that are too large, or that the real one lacks, and can choose the wrong order."], "structure": {"cell": {"a": 8.595, "c": 3.196}, "sites": [["Sc", "4g", 0.1789, 0.6789, 0], ["Fe", "2c", 0, 0.5, 0.5], ["Fe", "8j", 0.0654, 0.223, 0.5], ["Ge", "2a", 0, 0, 0], ["B", "4g", 0.382, 0.882, 0]], "relaxed_in": "r²SCAN", "starting_structure": "a calculated one from the Alexandria database"}, "values": {"plasma_frequency_eV": 3.19, "rms_fermi_velocity_1e5_m_per_s": 3.14, "resistivity_times_mean_free_path_1e-16_ohm_m2": 18.3, "lowest_plasma_frequency_eV": 2.5, "highest_plasma_frequency_eV": 4.24, "resistivity_times_mean_free_path_along_best_axis_1e-16_ohm_m2": 11.9, "resistivity_times_mean_free_path_along_worst_axis_1e-16_ohm_m2": 25.1, "spin_polarisation_of_current_percent": 50}, "ground_state": {"method": "r²SCAN", "program": "dft", "energy_above_hull_meV_per_atom": 227, "magnetic_order": "ferromagnetic"}, "notes_on_the_results": {"notes": ["The plasma frequency is 2.50 eV in the ab plane and 4.24 along c, with a root mean square of 3.19.", "The resistivity times λ is 25.1 × 10⁻¹⁶ Ω m² in the ab plane and 11.9 along c, with a harmonic mean of 18.3.", "The mean plasma frequency is 2.76 eV for the majority spin and 1.59 eV for the minority spin, which add in squares. In these sums the two spins have 0.14 and 0.33 states per eV and atom, with root-mean-square velocities of 5.04 and 1.86 × 10⁵ m/s. With one relaxation time, the current's spin polarisation is 50%, in favour of the majority spin."]}, "run_times": {"this_property": ["r²SCAN single point with band energies, 8 runs (20 atoms, 400 k-points, spin-polarised): from 34 s (bands at 50 k-points) to 1.8 min (bands at 320 k-points) on 16 vCPUs (Intel Xeon), summing to 11 min.", "BoltzTraP2, band interpolation and Boltzmann transport, 4 runs (20 atoms): from 6 s (24 bands, 50 irreducible k-points) to 9 s (26 bands, 588 irreducible k-points) on 4 vCPUs (AMD EPYC), summing to 30 s.", "Together these used 3.0 vCPU-hours."]}}